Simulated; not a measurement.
{"formula": "MnCu5Sn2", "space_group": "P4/mmm", "property": "magnetocrystalline anisotropy and orbital moments", "method": {"name": "r²SCAN with spin–orbit coupling, in the projected form, by second variation, summed by tetrahedra", "program": "dft", "known_error": "On 20 ferromagnetic metals in our tests, given their measured structures and orders, it had the measured easy direction for 16 and the anisotropy constant within a factor of two for 10, but another order can reverse its sign. r²SCAN has no unique form for spins that can tilt. On 60 random magnets with small cells, in the DFT code but with smearing, older PAW data and coarser k-meshes, the spin–orbit part in its multicollinear form, which we trust less, differed from the projected form's by a median of 21%, and had the other sign for 6. In the projected form, second variation came within 10% of self-consistent runs for 56 of the 58 of those that had both."}, "notes": ["The anisotropy is for 0 K, and includes the dipolar energy. We haven't tested the orbital moments against measurements.", "An element's sites are numbered as they come in the structure.", "The remaining notes are on the crystal's structure and ground state.", "r²SCAN puts grey tin, the reference for Sn, about 0.1 eV per atom too far below white tin, the metal (against the real difference in Mehl et al., arXiv:2010.07168). So a metal's formation energy can be about 0.1 eV too high for each Sn atom, as our fit to measured intermetallics also finds, with a wide scatter. That changes its energy above the hull only where elemental Sn is a competing phase.", "r²SCAN can give a metal moments that are too large, or that the real one lacks, and can choose the wrong order."], "caution": "Some of these results are doubtful; see the notes after them.", "values": {"anisotropy_constant_MJ_per_m3": 0.091, "anisotropy_energy_meV_per_magnetic_atom": 0.065, "easy_axis": "c", "direction_is_clear_of_the_k_point_error": false, "spin_magnetisation_T": 0.39, "orbital_moments_μB": {"spins along c": {"Mn": 0.021}, "spins along a": {"Mn": 0.012}}}, "structure": {"cell": {"a": 4.03, "c": 7.129}, "sites": [["Mn", "1a", 0, 0, 0], ["Cu", "1d", 0.5, 0.5, 0.5], ["Cu", "4i", 0, 0.5, 0.2563], ["Sn", "1b", 0, 0, 0.5], ["Sn", "1c", 0.5, 0.5, 0]], "relaxed_in": "r²SCAN", "starting_structure": "a calculated one from the Open Quantum Materials Database"}, "ground_state": {"method": "r²SCAN", "program": "dft", "energy_above_hull_meV_per_atom": 82, "magnetic_order": "ferromagnetic"}, "notes_on_the_results": {"notes": ["Spin–orbit coupling is added to the collinear state by second variation. In r²SCAN the spin moments within atomic spheres are Mn 3.85, Sn2 −0.05 μB.", "The easy axis comes out as c. Spins at right angles to it, along a, cost 0.065 meV per magnetic atom more, so K = 0.091 MJ/m³, to within about 0.046 from the k-points and how they are summed. K is too near its error, so which direction is easier isn't settled.", "In meV per magnetic atom, the energy along a less that along c is made of +0.087 from spin–orbit coupling in second variation with smearing, +0.010 from removing the smearing and −0.032 from the dipolar fields between the atoms (without a sample's shape). Half the change in each element's spin–orbit energy is Mn +0.081, Cu +0.001, Sn +0.008. That splits what two elements cause together equally between them, and would add up to the first part if second order were exact.", "Orbital moments are means over a site's atoms, projected on orthogonalised (Löwdin) atomic orbitals, in second variation, and positive where parallel to the atom's spin.", "The anisotropy field 2|K|/M would be 0.58 T and the hardness 0.86, but no field, magnetic hardness or energy product is given as a value, since K's sign isn't settled.", "The dipolar part is summed over the spin density of the run without spin–orbit coupling. It leaves out each atom's field on itself, taking an atom to be all the points that lie nearest to it. With touching spheres as the atoms, it would be −0.031 meV per magnetic atom, in place of −0.032.", "In its projected form, r²SCAN sees the spin density only along the direction that is being tested, so a tilt of the spins away from that direction has no exchange field.", "The finest k-mesh has 3,456 points. The directions' energies are summed on it by tetrahedra, which have no smearing but converge more slowly with the k-mesh. The density, the spin and orbital moments and the elements' shares have a Gaussian smearing of 0.1 eV. The PAW data and the cutoff, of 528 eV, are the defaults of the DFT code.", "The remaining notes are on the crystal's structure and ground state.", "The crystal's relaxation moved far from the starting structure."]}, "run_times": {"this_property": ["r²SCAN single point (8 atoms, 432 k-points, spin-polarised): 41 s on 4 vCPUs (Intel Xeon).", "NumPy and SciPy, dipolar sum over the spin density: 5 s on 4 vCPUs (Intel Xeon).", "r²SCAN single point with force-theorem magnetic anisotropy, continued from the converged state (8 atoms, 432 k-points, 3,456-point k-mesh for the non-self-consistent bands, spin-polarised): 4.0 min on 4 vCPUs (Intel Xeon).", "Together these used 19 vCPU-minutes."]}}